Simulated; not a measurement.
{"material": "amorphous B₆₄Al₃₆ oxide", "family": "silicate glasses and oxynitrides", "design": {"base": "Al", "second": "B", "second_percent": 64, "third": null, "third_percent": 0, "fourth": null, "fourth_percent": 0, "nitrogen": 0}, "nominal_atomic_percent": {"Al": 14.4, "B": 25.6, "O": 60.0}, "method": "One cell of this glass, which learned potentials quenched from the melt and DFT then relaxed. One cell's values scatter about the glass's. Springs kept the hot anions from pairing. So fast a quench leaves more disorder than a real glass has, and the composition may really crystallise or unmix. VASP then calculated the cells in r²SCAN+rVV10 at one k-point, without spin. A cell counts as relaxed if no force is over 0.15 eV/Å. A learned potential proposes how the ions follow a strain or a field, and directions in which it slides are pinned. That can leave one cell's modulus a fifth too high. The moduli are Voigt's averages, an upper bound. Neighbours are counted within 1.32 times the cation's usual distance to its three nearest anions, and their means are over the cations. The mean bond length averages each kind of bond's median. The formation energy is from the elements' crystals and molecules, whose runs had their own cutoff and k-meshes, with no correction. The electrons' responses are plain r²SCAN's. The spectrum is of independent electrons on a finer mesh, with the empty bands raised by HSE06's shift. Tauc's line is fitted where α is 30,000 to 200,000 per cm, and no gap is given where it ends well below the cells' lowest transitions. The index is at 633 nm, from ε∞ in a finite field, with that spectrum's dispersion.", "check_against_measurements": {"summary": "Against measurements on dense films and bulk glasses of oxides and oxynitrides, this method's mean error, and its root-mean-square error in a change, were: density 1% low and 5% (45 cases); Young's modulus 18% low and 21% (29 cases); index 1% high and 3% (34 cases); dielectric constant κ 3% low and 37% (76 cases); Tauc gap 13% low and 23% (31 cases, and 1 with no value). Over amorphous materials of all sorts, they were 1% high and 2% for 50 bond lengths, and 1% high and 13% for 53 coordination numbers. No formation energy or thermal conductivity was compared.", "properties": {"density": {"bar": "met", "least_change_taken_as_resolved": "12%"}, "Young's modulus": {"bar": "missed, with an error in a change of 21% (23% among films), against a bar of 11% and 64% for predicting no change", "least_change_taken_as_resolved": "26%"}, "refractive index": {"bar": "missed, with an error in a change of 4.1% among films, against a bar of 3.5% and 19% for predicting no change", "least_change_taken_as_resolved": "7%"}, "dielectric constant κ": {"bar": "missed, with an error in a change of 37% (45% among films), against a bar of 15% and 90% for predicting no change", "least_change_taken_as_resolved": "57%"}, "Tauc gap": {"bar": "missed, with an error in a change of 23%, against a bar of 9% and 39% for predicting no change", "least_change_taken_as_resolved": "26%"}, "mean bond length": {"bar": "missed, with an error in a change of 2.7% among films, against a bar of 2% and 22% for predicting no change", "least_change_taken_as_resolved": "4%"}, "mean coordination number": {"bar": "missed, with an error in a change of 13% (15% among films), against a bar of 10% and 69% for predicting no change", "least_change_taken_as_resolved": "17%"}}}, "atoms_in_the_cell": {"Al": 14, "B": 26, "O": 60}, "density_g_per_cm3": 2.261, "youngs_modulus_gpa": 58.201, "mean_coordination": 3.55, "mean_bond_length_angstrom": 1.567, "formation_energy_ev_per_atom": -2.726, "static_dielectric_constant": 4.738, "refractive_index": 1.535, "tauc_gap_ev": 6.832, "bulk_modulus_gpa": 48.814, "shear_modulus_gpa": 22.363, "electronic_dielectric_constant": 2.327, "hse06_gap_between_levels_at_gamma_ev": 6.051, "failures": [], "structure_from_the_learned_potential": {"cubic_cell_side_angstrom": 10.571, "positions_angstrom": {"Al": [[7.972, 4.338, 10.377], [6.359, 1.114, 6.829], [1.821, 0.248, 4.895], [3.628, 10.197, 7.571], [0.606, 10.503, 7.572], [4.502, 9.042, 5.384], [7.141, 2.872, 2.513], [5.363, 3.483, 4.691], [9.137, 1.422, 8.709], [4.518, 8.154, 2.207], [1.551, 2.822, 8.292], [6.323, 6.553, 4.155], [9.787, 9.316, 4.902], [10.552, 4.111, 2.075]], "B": [[10.164, 3.763, 9.881], [0.955, 4.902, 6.461], [1.775, 6.908, 10.447], [1.92, 2.22, 3.062], [0.035, 6.685, 1.629], [4.306, 7.916, 8.28], [2.651, 9.015, 3.089], [8.503, 3.977, 4.047], [5.65, 2.685, 0.079], [4.334, 2.295, 2.156], [8.222, 6.436, 2.23], [4.239, 6.589, 10.35], [7.199, 5.412, 7.829], [0.517, 7.419, 8.364], [9.168, 4.6, 6.355], [8.492, 10.291, 0.203], [4.458, 2.072, 8.629], [5.12, 9.07, 10.246], [0.621, 7.17, 5.791], [5.176, 5.459, 6.498], [8.328, 0.216, 2.816], [9.361, 8.884, 9.118], [3.228, 4.108, 6.161], [6.929, 9.07, 5.586], [5.926, 5.931, 1.383], [6.454, 9.831, 1.438]], "O": [[4.257, 6.777, 8.939], [7.658, 1.328, 3.073], [4.653, 2.142, 0.826], [5.18, 5.608, 0.325], [3.345, 10.404, 5.776], [6.066, 6.033, 7.338], [0.766, 7.326, 0.682], [9.856, 7.633, 8.942], [0.499, 5.706, 2.421], [2.111, 10.189, 8.293], [8.962, 3.649, 2.779], [1.199, 2.945, 2.184], [3.2, 2.48, 8.623], [1.47, 1.803, 4.256], [1.646, 9.667, 3.625], [5.417, 6.553, 2.549], [4.64, 9.136, 8.967], [5.317, 2.904, 2.929], [8.469, 9.088, 10.147], [5.939, 2.434, 5.873], [2.964, 8.847, 1.801], [4.041, 8.303, 6.991], [6.858, 3.154, 0.686], [6.029, 10.074, 5.97], [5.451, 5.368, 5.132], [1.575, 6.955, 9.07], [7.138, 3.927, 4.013], [7.942, 4.836, 6.816], [0.666, 7.752, 7.048], [10.31, 4.789, 7.093], [0.869, 3.776, 9.56], [3.589, 3.551, 5.041], [2.963, 6.467, 0.355], [7.462, 5.39, 9.127], [8.228, 9.059, 5.693], [9.058, 3.21, 9.257], [7.924, 6.551, 3.524], [0.003, 7.752, 4.786], [7.311, 5.662, 1.358], [9.251, 7.001, 1.605], [5.88, 10.064, 0.199], [4.837, 0.944, 7.908], [7.819, 10.19, 1.5], [4.908, 7.933, 0.388], [3.74, 8.415, 3.905], [3.213, 1.814, 2.674], [5.511, 2.715, 9.309], [5.87, 9.292, 2.479], [0.376, 10.342, 5.843], [0.27, 1.649, 7.981], [9.247, 10.099, 3.43], [9.687, 4.395, 0.474], [1.888, 3.898, 6.757], [4.013, 4.916, 6.949], [7.801, 1.176, 7.695], [9.755, 9.965, 8.408], [1.282, 5.927, 5.672], [8.966, 0.887, 10.425], [6.088, 8.038, 5.068], [9.366, 4.194, 5.055]]}}, "structure_relaxed_by_dft": {"cubic_cell_side_angstrom": 10.593, "positions_angstrom": {"Al": [[7.998, 4.351, 10.41], [6.368, 1.11, 6.832], [1.842, 0.229, 4.92], [3.64, 10.211, 7.598], [0.596, 10.541, 7.57], [4.525, 9.05, 5.4], [7.142, 2.898, 2.515], [5.365, 3.49, 4.701], [9.15, 1.434, 8.71], [4.555, 8.164, 2.221], [1.555, 2.83, 8.289], [6.336, 6.557, 4.167], [9.814, 9.345, 4.884], [10.553, 4.137, 2.099]], "B": [[10.194, 3.75, 9.908], [0.95, 4.911, 6.465], [1.771, 6.935, 10.464], [1.932, 2.25, 3.123], [0.007, 6.722, 1.623], [4.302, 7.921, 8.31], [2.678, 9.045, 3.08], [8.507, 3.969, 4.074], [5.667, 2.676, 0.077], [4.343, 2.312, 2.161], [8.228, 6.449, 2.23], [4.241, 6.583, 10.382], [7.223, 5.419, 7.87], [0.517, 7.439, 8.364], [9.179, 4.589, 6.387], [8.499, 10.312, 0.176], [4.469, 2.067, 8.629], [5.112, 9.079, 10.281], [0.618, 7.182, 5.775], [5.195, 5.47, 6.531], [8.345, 0.233, 2.8], [9.37, 8.912, 9.11], [3.234, 4.125, 6.177], [6.96, 9.083, 5.585], [5.936, 5.92, 1.388], [6.479, 9.845, 1.433]], "O": [[4.273, 6.779, 8.968], [7.638, 1.331, 3.027], [4.692, 2.108, 0.841], [5.173, 5.59, 0.343], [3.363, 10.404, 5.795], [6.085, 6.038, 7.376], [0.753, 7.35, 0.673], [9.876, 7.662, 8.941], [0.452, 5.742, 2.43], [2.1, 10.207, 8.271], [8.955, 3.671, 2.791], [1.178, 2.989, 2.284], [3.205, 2.463, 8.582], [1.523, 1.804, 4.327], [1.679, 9.706, 3.621], [5.436, 6.56, 2.557], [4.579, 9.152, 9.019], [5.317, 2.951, 2.929], [8.456, 9.113, 10.125], [5.9, 2.421, 5.887], [3.005, 8.863, 1.795], [4.08, 8.313, 7.014], [6.869, 3.166, 0.682], [6.058, 10.09, 5.973], [5.48, 5.378, 5.16], [1.581, 6.994, 9.081], [7.141, 3.913, 4.045], [7.955, 4.824, 6.855], [0.658, 7.75, 7.04], [10.33, 4.805, 7.106], [0.88, 3.759, 9.58], [3.589, 3.589, 5.042], [2.957, 6.484, 0.356], [7.5, 5.413, 9.167], [8.264, 9.073, 5.68], [9.076, 3.212, 9.28], [7.933, 6.53, 3.529], [0.008, 7.779, 4.769], [7.324, 5.66, 1.355], [9.243, 7.043, 1.598], [5.888, 10.074, 0.197], [4.865, 0.922, 7.927], [7.85, 10.194, 1.485], [4.939, 7.927, 0.398], [3.774, 8.443, 3.907], [3.209, 1.852, 2.669], [5.506, 2.716, 9.329], [5.901, 9.306, 2.481], [0.383, 10.351, 5.841], [0.261, 1.664, 7.976], [9.275, 10.165, 3.434], [9.714, 4.385, 0.485], [1.89, 3.916, 6.771], [4.024, 4.927, 6.974], [7.816, 1.193, 7.689], [9.776, 9.998, 8.409], [1.272, 5.931, 5.664], [8.977, 0.889, 10.423], [6.113, 8.047, 5.077], [9.372, 4.166, 5.088]]}}, "run_times": ["melt and quench on the learned potential PET-MAD-S 1.6 (with VASP's single points, to correct its pressure), 6 runs (100 atoms): 6,801 to 6,987 s each on 4 vCPUs (AMD EPYC).", "r²SCAN+rVV10 relaxation in VASP, 6 runs (100 atoms): 223 to 419 s each on 16 vCPUs (AMD EPYC, Intel Xeon).", "r²SCAN response to a field in VASP, 4 runs (100 atoms): 695 to 1,258 s each on 16 vCPUs (AMD EPYC, Intel Xeon).", "r²SCAN response to a field in VASP (again, by damped steps, as the Born charges had missed their sum rule) (100 atoms): 1,668 s on 16 vCPUs (AMD EPYC).", "r²SCAN+rVV10 force constants in VASP, 4 runs (100 atoms): 382 to 634 s each on 16 vCPUs (AMD EPYC, Intel Xeon).", "r²SCAN+rVV10 elastic constants in VASP, 6 runs (100 atoms): 567 to 1,588 s each on 16 vCPUs (AMD EPYC, Intel Xeon).", "HSE06 levels in VASP, 4 runs (100 atoms): 111 to 132 s each on 16 vCPUs (AMD EPYC, Intel Xeon).", "r²SCAN optical spectrum in VASP, 4 runs (100 atoms): 345 to 564 s each on 16 vCPUs (AMD EPYC)."]}